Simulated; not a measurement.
{"material": "amorphous Si₃₇Ti₃₂Nb₃₁ oxide", "family": "optical oxide films and glasses", "design": {"base": "Ti", "second": "Nb", "second_percent": 31, "third": "Si", "third_percent": 37, "fourth": null, "fourth_percent": 0}, "nominal_atomic_percent": {"Nb": 9.83, "O": 68.3, "Si": 11.73, "Ti": 10.14}, "method": "One cell of this glass, which learned potentials quenched from the melt and DFT then relaxed. One cell's values scatter about the glass's. Springs kept the hot anions from pairing. So fast a quench leaves more disorder than a real glass has, and the composition may really crystallise or unmix. VASP then calculated the cells in r²SCAN+rVV10 at one k-point, without spin. A cell counts as relaxed if no force is over 0.15 eV/Å. A learned potential proposes how the ions follow a strain or a field, and directions in which it slides are pinned. That can leave one cell's modulus a fifth too high. The moduli are Voigt's averages, an upper bound. Neighbours are counted within 1.32 times the cation's usual distance to its three nearest anions, and their means are over the cations. The mean bond length averages each kind of bond's median. The formation energy is from the elements' crystals and molecules, whose runs had their own cutoff and k-meshes, with no correction. The electrons' responses are plain r²SCAN's. The spectrum is of independent electrons on a finer mesh, with the empty bands raised by HSE06's shift. Tauc's line is fitted where α is 30,000 to 200,000 per cm, and no gap is given where it ends well below the cells' lowest transitions. The index is at 633 nm, from ε∞ in a finite field, with that spectrum's dispersion.", "check_against_measurements": {"summary": "Against measurements on dense films and bulk glasses of oxides and oxynitrides, this method's mean error, and its root-mean-square error in a change, were: density 1% low and 5% (45 cases); Young's modulus 18% low and 21% (29 cases); index 1% high and 3% (34 cases); dielectric constant κ 3% low and 37% (76 cases); Tauc gap 13% low and 23% (31 cases, and 1 with no value). Over amorphous materials of all sorts, they were 1% high and 2% for 50 bond lengths, and 1% high and 13% for 53 coordination numbers. No formation energy or thermal conductivity was compared.", "properties": {"density": {"bar": "met", "least_change_taken_as_resolved": "12%"}, "Young's modulus": {"bar": "missed, with an error in a change of 21% (23% among films), against a bar of 11% and 64% for predicting no change", "least_change_taken_as_resolved": "26%"}, "refractive index": {"bar": "missed, with an error in a change of 4.1% among films, against a bar of 3.5% and 19% for predicting no change", "least_change_taken_as_resolved": "7%"}, "dielectric constant κ": {"bar": "missed, with an error in a change of 37% (45% among films), against a bar of 15% and 90% for predicting no change", "least_change_taken_as_resolved": "57%"}, "Tauc gap": {"bar": "missed, with an error in a change of 23%, against a bar of 9% and 39% for predicting no change", "least_change_taken_as_resolved": "26%"}, "mean bond length": {"bar": "missed, with an error in a change of 2.7% among films, against a bar of 2% and 22% for predicting no change", "least_change_taken_as_resolved": "4%"}, "mean coordination number": {"bar": "missed, with an error in a change of 13% (15% among films), against a bar of 10% and 69% for predicting no change", "least_change_taken_as_resolved": "17%"}}}, "atoms_in_the_cell": {"Nb": 10, "O": 69, "Si": 12, "Ti": 10}, "density_g_per_cm3": 3.265, "youngs_modulus_gpa": 57.889, "mean_coordination": 4.719, "mean_bond_length_angstrom": 1.81, "formation_energy_ev_per_atom": -3.003, "bulk_modulus_gpa": 34.048, "shear_modulus_gpa": 23.79, "failures": [], "structure_from_the_learned_potential": {"cubic_cell_side_angstrom": 11.328, "positions_angstrom": {"Nb": [[7.524, 0.779, 2.175], [3.222, 1.288, 5.595], [0.348, 0.096, 11.106], [6.201, 6.996, 5.599], [8.087, 7.473, 8.395], [7.518, 3.928, 3.827], [0.334, 8.291, 3.321], [4.948, 4.271, 6.426], [5.175, 9.35, 8.804], [5.07, 10.534, 0.829]], "O": [[8.987, 10.923, 2.657], [7.916, 8.479, 2.567], [1.145, 10.891, 9.693], [5.473, 8.874, 1.544], [2.553, 8.454, 11.249], [10.333, 4.894, 0.545], [6.869, 10.621, 3.839], [10.695, 1.797, 10.582], [3.089, 4.594, 5.646], [6.576, 5.959, 9.328], [0.39, 7.154, 4.709], [4.426, 3.846, 8.25], [8.218, 0.749, 9.641], [7.997, 3.603, 10.038], [3.28, 1.565, 7.497], [1.416, 7.787, 8.921], [2.291, 7.054, 6.547], [0.717, 9.984, 1.189], [3.738, 2.896, 1.085], [6.145, 6.862, 3.665], [7.853, 1.728, 7.171], [0.339, 9.915, 4.288], [1.51, 3.884, 0.14], [1.224, 4.773, 4.112], [5.039, 6.269, 1.079], [3.321, 6.272, 10.004], [7.778, 6.436, 0.996], [6.223, 4.799, 5.005], [0.092, 5.232, 6.898], [6.859, 4.05, 7.442], [7.594, 2.041, 3.575], [5.288, 8.11, 10.187], [9.903, 10.526, 10.98], [4.72, 10.632, 10.333], [10.414, 7.441, 2.209], [8.99, 9.218, 4.812], [5.554, 8.818, 5.375], [1.648, 1.296, 0.613], [2.022, 8.226, 2.513], [1.529, 0.411, 5.736], [5.628, 1.811, 8.973], [3.304, 10.396, 1.524], [10.357, 10.852, 6.345], [5.633, 0.753, 1.806], [6.269, 3.938, 2.341], [5.281, 4.353, 10.819], [8.847, 4.956, 3.049], [0.019, 4.575, 9.431], [0.917, 6.415, 11.099], [5.361, 10.97, 7.338], [2.633, 2.443, 4.198], [3.088, 2.309, 9.969], [4.83, 2.574, 5.698], [8.311, 8.302, 10.018], [9.415, 6.115, 8.486], [4.307, 0.006, 4.877], [9.122, 8.801, 7.47], [3.526, 8.976, 7.948], [4.893, 6.201, 6.654], [1.144, 9.368, 6.79], [9.564, 3.586, 7.811], [3.686, 4.667, 3.023], [6.96, 10.232, 9.055], [7.628, 10.702, 6.439], [6.328, 8.143, 7.77], [7.824, 6.731, 6.299], [8.535, 3.636, 5.431], [7.202, 10.615, 0.573], [8.355, 1.854, 0.946]], "Si": [[2.167, 9.29, 1.244], [0.523, 10.486, 5.82], [8.234, 3.26, 6.955], [2.477, 2.575, 0.128], [8.221, 9.737, 3.48], [0.364, 4.892, 10.977], [2.049, 7.24, 10.304], [2.671, 4.067, 4.099], [4.067, 2.281, 8.72], [2.094, 8.312, 7.543], [9.033, 9.913, 6.3], [10.438, 4.905, 8.152]], "Ti": [[8.969, 2.117, 10.551], [5.05, 6.301, 10.558], [9.371, 6.006, 1.629], [6.494, 7.418, 2.009], [4.743, 4.346, 1.527], [1.289, 5.793, 5.701], [8.259, 10.195, 10.493], [6.435, 4.125, 9.396], [6.857, 0.562, 8.147], [5.89, 10.514, 5.507]]}}, "structure_relaxed_by_dft": {"cubic_cell_side_angstrom": 11.315, "positions_angstrom": {"Nb": [[7.517, 0.81, 2.188], [3.2, 1.294, 5.601], [0.361, 0.096, 11.139], [6.199, 6.983, 5.612], [8.065, 7.424, 8.411], [7.525, 3.975, 3.827], [0.325, 8.301, 3.272], [4.933, 4.256, 6.435], [5.163, 9.35, 8.786], [5.074, 10.529, 0.83]], "O": [[8.977, 10.933, 2.668], [7.92, 8.493, 2.505], [1.212, 10.862, 9.762], [5.467, 8.867, 1.546], [2.535, 8.429, 11.209], [10.301, 4.868, 0.52], [6.839, 10.61, 3.815], [10.71, 1.79, 10.557], [3.07, 4.561, 5.677], [6.584, 5.965, 9.306], [0.351, 7.169, 4.67], [4.417, 3.848, 8.274], [8.229, 0.751, 9.595], [7.997, 3.588, 10.02], [3.278, 1.564, 7.506], [1.398, 7.762, 8.876], [2.29, 7.046, 6.494], [0.709, 9.934, 1.222], [3.738, 2.924, 1.123], [6.217, 6.843, 3.666], [7.826, 1.711, 7.106], [0.329, 9.92, 4.257], [1.505, 3.872, 0.156], [1.237, 4.789, 4.085], [5.013, 6.282, 1.081], [3.328, 6.264, 9.957], [7.753, 6.417, 0.959], [6.199, 4.796, 5.012], [0.062, 5.231, 6.873], [6.844, 4.033, 7.443], [7.584, 2.079, 3.577], [5.321, 8.106, 10.189], [9.888, 10.543, 10.984], [4.718, 10.624, 10.314], [10.393, 7.455, 2.15], [8.937, 9.177, 4.797], [5.546, 8.801, 5.359], [1.649, 1.299, 0.667], [2.034, 8.175, 2.503], [1.491, 0.445, 5.736], [5.637, 1.816, 8.973], [3.302, 10.361, 1.492], [10.32, 10.816, 6.335], [5.627, 0.767, 1.802], [6.296, 3.977, 2.323], [5.294, 4.364, 10.823], [8.858, 5.006, 3.052], [0.042, 4.527, 9.406], [0.914, 6.388, 11.061], [5.343, 10.959, 7.341], [2.64, 2.448, 4.192], [3.108, 2.28, 10.003], [4.836, 2.561, 5.695], [8.296, 8.29, 10.023], [9.415, 6.088, 8.507], [4.251, 11.287, 4.902], [9.084, 8.761, 7.465], [3.524, 8.932, 7.935], [4.882, 6.194, 6.655], [1.156, 9.37, 6.752], [9.545, 3.557, 7.81], [3.733, 4.699, 3.074], [6.946, 10.224, 9.051], [7.596, 10.666, 6.435], [6.314, 8.132, 7.763], [7.815, 6.691, 6.331], [8.531, 3.672, 5.426], [7.197, 10.608, 0.576], [8.361, 1.866, 0.941]], "Si": [[2.171, 9.243, 1.237], [0.503, 10.486, 5.792], [8.218, 3.251, 6.94], [2.485, 2.573, 0.167], [8.198, 9.731, 3.459], [0.357, 4.865, 10.956], [2.039, 7.216, 10.259], [2.684, 4.076, 4.113], [4.066, 2.279, 8.734], [2.085, 8.296, 7.504], [9.0, 9.87, 6.293], [10.427, 4.874, 8.144]], "Ti": [[8.979, 2.099, 10.534], [5.047, 6.32, 10.54], [9.356, 6.013, 1.592], [6.498, 7.414, 2.001], [4.747, 4.383, 1.55], [1.246, 5.811, 5.668], [8.251, 10.172, 10.486], [6.435, 4.12, 9.401], [6.858, 0.566, 8.137], [5.866, 10.497, 5.497]]}}, "run_times": ["melt and quench on the learned potential PET-MAD-S 1.6 (with VASP's single points, to correct its pressure), 6 runs (98 to 104 atoms): 3,798 to 6,524 s each on 4 vCPUs (AMD EPYC, Intel Xeon).", "r²SCAN+rVV10 relaxation in VASP, 6 runs (98 to 104 atoms): 322 to 2,113 s each on 16 vCPUs (AMD EPYC, Intel Xeon).", "r²SCAN response to a field in VASP, 4 runs (101 to 104 atoms): 1,198 to 3,735 s each on 16 vCPUs (AMD EPYC, Intel Xeon).", "r²SCAN+rVV10 force constants in VASP, 4 runs (101 to 104 atoms): 598 to 1,355 s each on 16 vCPUs (AMD EPYC).", "r²SCAN+rVV10 elastic constants in VASP, 6 runs (98 to 104 atoms): 864 to 1,711 s each on 16 vCPUs (AMD EPYC, Intel Xeon).", "HSE06 levels in VASP, 4 runs (101 to 104 atoms): 181 to 373 s each on 16 vCPUs (AMD EPYC, Intel Xeon).", "r²SCAN optical spectrum in VASP, 4 runs (101 to 104 atoms): 536 to 1,890 s each on 16 vCPUs (AMD EPYC, Intel Xeon).", "r²SCAN response to a field in VASP (again, by damped steps, as the Born charges had missed their sum rule) (101 atoms): 3,184 s on 16 vCPUs (AMD EPYC)."]}